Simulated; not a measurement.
{"formula": "K3CmSb2O6", "space_group": "P-3m1", "property": "refractive index and optical absorption", "method": {"name": "r²SCAN by independent particles, moved to HSE06's gap, without excitons, local fields, phonons or spin–orbit coupling", "program": "dft", "known_error": "We have no test on magnets, and in our tests on 54 other crystals with direct gaps over 1.2 eV, it missed the refractive index measured below the gap by 3% on average."}, "notes": ["In a magnet one shift for all transitions is crude, and those within an ion's own shell, which colour many such crystals, are missing. If p, d or f levels of Cm and Sb form a band edge, spin–orbit coupling mixes them, which can brighten a weak or forbidden transition, though not one that parity forbids, and can shrink the spread between polarisations. r²SCAN misplaces the f levels of Cm, so the transitions from or to them are unreliable.", "Spin–orbit coupling, which is left out, narrows the band gap by an estimated 0.41 eV, and may move the onsets by as much. A solar cell's efficiency could be far from this one.", "The onsets share the error of HSE06's gap. We have no test on such magnets, and in our tests on four magnetic dioxides of actinides HSE06 missed the measured gap by 0.3 eV on average.", "The remaining notes are on the crystal's structure and ground state.", "Nearly all the compounds of Cm from which the hull is built are copies of like elements' compounds, so a missing competing phase is likelier than usual.", "The gap in r²SCAN is typically 20 to 30% too narrow, by our tests.", "With spin–orbit coupling a gap in r²SCAN is usually too narrow, so it needn't be nearer the real one than the gap without.", "r²SCAN can choose the wrong magnetic order, or give one to a crystal that really has none."], "caution": "Some of these results are doubtful; see the notes after them.", "values": {"refractive_index_at_long_wavelengths": 1.87, "electronic_permittivity": 3.51, "refractive_index_at_589_nm": 1.93, "refractive_index_at_589_nm_by_polarisation": {"across c": 1.96, "along c": 1.87}, "birefringence_at_long_wavelengths": 0.067, "birefringence_at_589_nm": 0.083, "abbe_number": 21, "onset_of_direct_absorption_at_1_per_μm_eV": 3.95, "onset_above_band_gap_eV": 0.4, "onset_of_direct_absorption_at_10_per_μm_eV": 4.18, "direct_absorption_at_589_nm_per_μm": 0, "efficiency_of_an_ideal_solar_cell_0.5_μm_thick_by_direct_absorption_percent": 0.0}, "structure": {"cell": {"a": 6.138, "c": 7.139}, "sites": [["K", "1a", 0, 0, 0], ["K", "2d", "1/3", "2/3", 0.3576], ["Cm", "1b", 0, 0, 0.5], ["Sb", "2d", "1/3", "2/3", 0.8299], ["O", "6i", 0.1751, 0.8249, 0.6961]], "relaxed_in": "r²SCAN", "starting_structure": "a guess, made by putting other elements into another crystal's structure, with its cell estimated from like compounds, by learned potentials and a fit to DFT's volumes"}, "ground_state": {"method": "r²SCAN", "program": "dft", "energy_above_hull_meV_per_atom": 0, "magnetic_order": "antiferromagnetic"}, "notes_on_the_results": {"notes": ["Every transition is moved up by 1.10 eV, which makes the least direct gap 3.91 eV, as in HSE06. The band gap in HSE06 is 3.56 eV, and without phonons nothing is absorbed between the two.", "The transition across r²SCAN's least direct gap is weak: its Kane energy 2|p|²/m is 0.26 eV, as a mean over polarisations (0.22 across c and 0.34 along c). The first transition at that point whose mean Kane energy is 1 eV or more lies 1.02 eV higher.", "Some polarisation reaches 1 per μm at 3.91 eV, and at 4.00 eV all of them do, a spread of 0.09 eV. By axis, it is first reached at 3.98 eV across c and 3.93 eV along c.", "Up to 11 eV, the mean ε₂, smoothed by 0.1 eV, has peaks of 2.6 at 4.4 eV, 3.3 at 5.6 eV and 4.1 at 7.8 eV.", "The order of its spins splits polarisations that the given structure makes alike, so the spread of the onsets is unsure, and the birefringence may owe something to that order."]}, "run_times": {"this_property": ["HSE06 single point with band energies (24 atoms, 18 k-points, bands at 6 k-points, spin-polarised): 9.5 min on 16 vCPUs (Intel Xeon).", "r²SCAN single point with independent-particle optics, 2 runs (24 atoms, 90 k-points, spin-polarised): 79 s (1 k-point for the optics, 67 empty bands) and 54 min (115 empty bands, k·p interpolation between the k-points) on 16 vCPUs (Intel Xeon).", "Together these used 17 vCPU-hours."]}}